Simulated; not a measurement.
{"formula": "Y5Se4S", "space_group": "I4/mmm", "property": "electric field gradients and quadrupole couplings", "method": {"name": "r²SCAN", "program": "dft", "known_error": "In our tests on 74 crystals, 83 quadrupole couplings of various elements lay typically 10% from the measured ones, and within 25% four times in five, though small ones can be far off."}, "notes": ["The gradients are for atoms at rest. Vzz is the tensor's principal value of largest size. A coupling is the size of eQVzz/h, for the isotope's tabulated quadrupole moment Q (Stone, IAEA, INDC(NDS)-0833, 2021). A site's number counts its element's sites in the structure's order."], "caution": "Some of these results are doubtful; see the notes after them.", "structure": {"cell": {"a": 4.027, "c": 28.811}, "sites": [["Y", "2a", 0, 0, 0], ["Y", "4e", 0, 0, 0.2045], ["Y", "4e", 0, 0, 0.4066], ["Se", "4e", 0, 0, 0.1012], ["Se", "4e", 0, 0, 0.3044], ["S", "2b", 0, 0, 0.5]], "relaxed_in": "r²SCAN", "starting_structure": "a calculated one from the Alexandria database"}, "values": {"sites": {"Y1": {"Vzz_1e21_V_per_m2": -1.08, "asymmetry": 0.0}, "Y2": {"Vzz_1e21_V_per_m2": 2.12, "asymmetry": 0.0}, "Y3": {"Vzz_1e21_V_per_m2": 0.0}, "Se1": {"Vzz_1e21_V_per_m2": 2.34, "asymmetry": 0.0}, "Se2": {"Vzz_1e21_V_per_m2": 1.81, "asymmetry": 0.0}, "S": {"Vzz_1e21_V_per_m2": -2.04, "asymmetry": 0.0, "Vzz_axis": "along c (towards a neighbouring Y)", "isotope": "33S", "quadrupole_coupling_size_MHz": 3.42, "highest_NQR_line_MHz": 1.71}}}, "ground_state": {"method": "r²SCAN", "program": "dft", "energy_above_hull_meV_per_atom": 19, "magnetic_order": "none"}, "notes_on_the_results": {"notes": ["By Löwdin's projections, S's p orbital along the axis of Vzz holds 1.58 electrons, and the two across it 1.57 each on average. These counts move charge from anions to cations, so they compare only between sites with like neighbours, and to about 0.03 electron. In our tests an imbalance of under 0.2 electron followed the gradient poorly.", "At Y3, Vzz is under 0.005 in size, and is counted as zero.", "At Y1, Y2, Se1 and Se2, a coarser mesh of k-points may change the gradient by up to a quarter, or by 0.04 × 10²¹ V/m² where it is small."]}, "run_times": {"this_property": ["r²SCAN single point with electric field gradients, 2 runs (10 atoms): 12 s (1,024 k-points) and 14 s (1,600 k-points) on 16 vCPUs (AMD EPYC).", "r²SCAN single point (10 atoms, 400 k-points): 18 s on 4 vCPUs (AMD EPYC).", "Together these used 8.1 vCPU-minutes."]}}